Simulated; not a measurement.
{"formula": "Au3In", "space_group": "P6_3/mmc", "property": "electric field gradients and quadrupole couplings", "method": {"name": "r²SCAN", "program": "dft", "known_error": "These runs use's own PAW data, which differ from the ground state's."}, "notes": ["The gradients are for atoms at rest. Vzz is the tensor's principal value of largest size. A coupling is the size of eQVzz/h, for the isotope's tabulated quadrupole moment Q (Stone, IAEA, INDC(NDS)-0833, 2021).", "Spin–orbit coupling is left out, which can move the gradients at and beside Au and In. In our tests it moved some heavy elements' by next to nothing, and Bi's in Bi₂Se₃ by over half."], "caution": "Some of these results are doubtful; see the notes after them.", "structure": {"cell": {"a": 6.047, "c": 4.663}, "sites": [["Au", "6h", 0.8338, 0.6676, 0.25], ["In", "2c", "1/3", "2/3", 0.25]], "relaxed_in": "r²SCAN", "starting_structure": "a calculated one from the Alexandria database"}, "values": {"sites": {"Au": {"Vzz_1e21_V_per_m2": 4.43, "asymmetry": 0.61, "Vzz_axis": "at right angles to c (towards a neighbouring In)", "isotope": "197Au", "quadrupole_coupling_size_MHz": 58.6, "highest_NQR_line_MHz": 31.1}, "In": {"Vzz_1e21_V_per_m2": -4.34, "asymmetry": 0.0, "isotope": "115In", "quadrupole_coupling_size_MHz": 81.1, "highest_NQR_line_MHz": 13.5}}}, "ground_state": {"method": "r²SCAN", "program": "dft", "energy_above_hull_meV_per_atom": 9, "magnetic_order": "none"}, "notes_on_the_results": {"notes": ["At Au, a coarser mesh of k-points changes the gradient by 5%.", "By Löwdin's projections in the DFT code, Au's d orbitals hold 9.73 electrons, and dxy + dx²−y² − (dxz + dyz)/2 − dz² is +0.01, with z along the axis of Vzz. These counts move charge from anions to cations, so they compare only between sites with like neighbours, and to about 0.03 electron. A positive imbalance makes Vzz more positive, but uneven p orbitals, which aren't counted, often outweigh it.", "The gradient at Au is less sure than the known error says. Those of linear gold(I) were 11 to 38% too small, and those of square-planar gold(III) up to 1.9 mm/s off, most of all where the measured one is near zero.", "At In, a coarser mesh of k-points may change the gradient by up to a quarter, or by 0.04 × 10²¹ V/m² where it is small.", "The remaining notes are on the crystal's structure and ground state.", "Another structure of this formula, a measured one (COD 1510500) in space group Pmmn, lies 8 meV per atom below the crystal."]}, "run_times": {"this_property": ["r²SCAN single point with electric field gradients (8 atoms, 3,528 k-points): 49 s on 4 vCPUs (Intel Xeon).", "r²SCAN single point with electric field gradients on a coarser k-mesh as a check (8 atoms, 1,694 k-points): 50 s on 4 vCPUs (Intel Xeon).", "r²SCAN single point (8 atoms, 704 k-points): 21 s on 4 vCPUs (Intel Xeon).", "Together these used 8.0 vCPU-minutes."]}}